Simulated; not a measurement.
{"formula": "MnScGaS4", "space_group": "Pnma", "property": "Bader charges", "method": {"name": "r²SCAN, with Bader's analysis of the density", "program": "our DFT code", "known_error": "In our tests on over 100 crystals, our DFT code's and VASP's mean charges of an element differed by 0.01 e in the median, and by about 0.3 e at most, in perchlorates, where our DFT code's match a calculation with all the electrons."}, "notes": ["A Bader charge is not an oxidation state: in a salt it's usually smaller, and in an alloy it also counts how the atoms share the space.", "Our own script averages the atoms' charges, and gives any maximum of the density on a bond between two like atoms of a non-metal or metalloid to those atoms.", "The remaining notes are on the crystal's structure and ground state.", "r²SCAN can choose the wrong magnetic order, or give one to a crystal that really has none."], "caution": "The crystal's structure or ground state is in some doubt; see the notes after the results.", "structure": {"cell": {"a": 12.832, "b": 7.389, "c": 6.089}, "sites": [["Mn", "4a", 0, 0, 0], ["Sc", "4c", 0.2336, 0.25, 0.5034], ["Ga", "4c", 0.4115, 0.25, 0.9247], ["S", "4c", 0.0706, 0.25, 0.7434], ["S", "4c", 0.4098, 0.25, 0.2905], ["S", "8d", 0.1687, 0.5113, 0.2519]], "relaxed_in": "r²SCAN", "starting_structure": "a calculated one from the Materials Project"}, "values": {"mean_charges_e": {"Mn": 1.31, "Sc": 1.91, "Ga": 1.33, "S": -1.14}, "mean_basin_volumes_Å3": {"Mn": 11.5, "Sc": 10.4, "Ga": 12.4, "S": 27.5}}, "ground_state": {"method": "r²SCAN", "program": "our DFT code", "energy_above_hull_meV_per_atom": 21, "magnetic_order": "antiferromagnetic"}, "notes_on_the_results": {"notes": ["The remaining notes are on the crystal's structure and ground state.", "Without a U, the gap in r²SCAN of a compound with moments on an open d shell can be several times too narrow."]}, "run_times": {"this_property": ["Our DFT code, r²SCAN single point with Bader charges (28 atoms, 90 k-points, spin-polarised): 68 s on 16 vCPUs (AMD EPYC)."]}}